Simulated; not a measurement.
{"formula": "Fe3CoAl4", "space_group": "P4/mmm", "property": "optical response and colour of a metal", "method": {"name": "r²SCAN", "program": "dft", "known_error": "In our tests on 21 metals, its reflectance near 633 nm missed the measured one by 4 percentage points in the median, but by 19 to 28 in copper, TiN and AuAl₂, and in an earlier test by 38 in VN."}, "notes": ["The spectrum is that of independent particles, without local fields or spin–orbit coupling. The free electrons' damping isn't calculated, but taken as 0.1 eV. The transitions between bands are smeared by 0.1 eV, and their lifetimes, which would smooth peaks and dips, are left out.", "A reflectance is a flat surface's at normal incidence, and the colour is that of its mirror reflection in daylight. They and ε are means over polarisations. The film is free-standing and has that mean ε, and the sunlight is AM1.5G. The sphere is far smaller than the wavelength, and a value for a range is a mean over photon energy.", "These are the figures of the magnetic order that is given, and can change much with that order. The plasma energy and colour can be far off if the moments are false.", "The lowest plasmon is taken as the first energy at which ε₁ rises through zero with an ε₂ under 2, or under 5 if that zero is sharp. The strongest peak of energy loss can lie far higher. Over 8 eV ε₁ often grazes zero, so the plasmon can be many eV wide, and another zero could have counted. Its energy hasn't been tested against measurement.", "The remaining notes are on the crystal's structure and ground state.", "r²SCAN puts the magnetic metals Cr, Fe and Co too low in energy beside many of their compounds, so one that has been made can seem unstable, most of all where that element is among its competing phases.", "r²SCAN can give a metal moments that are too large, or that the real one lacks, and can choose the wrong order."], "caution": "The crystal's structure or ground state is in some doubt; see the notes after the results.", "structure": {"cell": {"a": 2.761, "c": 12.864}, "sites": [["Fe", "1a", 0, 0, 0], ["Fe", "2g", 0, 0, 0.2579], ["Co", "1b", 0, 0, 0.5], ["Al", "2h", 0.5, 0.5, 0.1291], ["Al", "2h", 0.5, 0.5, 0.3861]], "relaxed_in": "r²SCAN", "starting_structure": "a calculated one from the Alexandria database"}, "values": {"unscreened_plasma_energy_of_free_electrons_eV": 2.79, "polarisation_of_plasmon_and_onset": "none, as they are those of the mean ε", "lowest_plasmon_eV": 19.06, "interband_onset_eV": null, "reflectance_percent": {"450 nm": 46, "550 nm": 51, "633 nm": 54, "650 nm": 54}, "permittivity_at_633_nm": {"ε1": 3.4, "ε2": 24}, "interband_ε2": {"0.5 eV": 12, "0.75 eV": 14, "1 eV": 19, "1.25 eV": 25, "1.5 eV": 28, "2 eV": 23, "3 eV": 12, "5 eV": 10}, "colour_CIELAB": {"L*": 77, "a*": 1, "b*": 5, "C*": 5}, "sunlight_absorbed_by_an_opaque_piece_percent": 49, "daylight_through_a_10_nm_film_percent": 23, "width_of_hyperbolic_range_eV": 0.0, "absorption_of_a_small_sphere_in_water_um2_per_um3": {"400 to 700 nm": 15, "700 to 1350 nm": 3.7}, "mean_interband_ε2_from_800_to_2500_nm": 20}, "ground_state": {"method": "r²SCAN", "program": "dft", "energy_above_hull_meV_per_atom": 15, "magnetic_order": "antiferromagnetic"}, "notes_on_the_results": {"notes": ["The free electrons' plasma energy is 2.79 eV (2.8 across c and 2.7 along c). The mean ε₁ first rises through zero at 0.53 eV, but with an ε₂ of 17 that is too damped to count as a plasmon. The lowest zero that is sharp, or has little loss, is the plasmon at 19.06 eV.", "Up to 8 eV, the mean ε₂ of the transitions between bands has a local peak of 28 at 1.5 eV. It is already over 1 at 0.3 eV, the lowest energy that is looked at, so no onset is given. A clear window, in which it stays under 1 just above the plasmon, is looked for only where the plasmon lies under 5 eV.", "At 633 nm, depending on the polarisation, it reflects 53% across c and 56% along c, a contrast of 3 points.", "The absorption of a small sphere of it in water has no strong, clear peak between 0.5 and 5 eV, but rises to 38 μm² per μm³ by 5 eV. The sphere's plasmon needs ε₁ near −3.5 and a small ε₂.", "From 5.12 eV to 6.39 eV, ε₁ is negative for one polarisation and positive for another, and that is the widest of several such stretches. But to count as hyperbolic it has to be larger in size than ε₂ in both, and no such range is 0.05 eV wide. Within that stretch it comes nearest at 5.68 eV, where ε is 2.2 + 11i across c and −1.5 + 9.3i along c.", "The remaining notes are on the crystal's structure and ground state.", "Against the structure on which the magnetic orders were first compared, the lowest one's relaxation strains the crystal by up to 6.5% and shifts atoms by up to 0.07 Å."]}, "run_times": {"this_property": ["r²SCAN single point with independent-particle optics (16 atoms, 486 k-points, 103 empty bands, spin-polarised): 28 min on 16 vCPUs (AMD EPYC)."]}}